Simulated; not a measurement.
{"formula": "Mg3MnO4", "space_group": "Cmmm", "property": "magnetic ground state among collinear orders", "method": {"name": "r²SCAN+U (U = 1.7 eV on Mn)", "program": "dft", "known_error": "On oxides and halides with a U in our tests, it told rightly whether a magnet has a net moment or is an antiferromagnet in 158 of 184, missed measured ordered moments by 0.3 μB on average, and gave an order to 10 of 11 that really have none. Its competing phases and elements may have used any of our builds. Put on one zero, their energies agreed within 0.13 meV per atom in nine of ten, but about one magnetic run in fifty ended in another state."}, "notes": ["The moments are spins alone, and a site's is that within a sphere whose radius is about 0.4 of its atom's shortest bond.", "A label such as O2 counts that element's sites, in the structure's order.", "In our tests on oxides of divalent Mn or Ni, the gap in r²SCAN with a U was mostly too narrow, by up to 1.8 eV."], "caution": "Some of these results are doubtful; see the notes after them.", "structure": {"cell": {"a": 6.057, "b": 8.551, "c": 3.013}, "sites": [["Mg", "2a", 0, 0, 0], ["Mg", "4f", 0.25, 0.25, 0.5], ["Mn", "2b", 0.5, 0, 0], ["O", "4h", 0.239, 0, 0.5], ["O", "4i", 0, 0.2453, 0]], "relaxed_in": "r²SCAN+U (U = 1.7 eV on Mn)", "starting_structure": "a calculated one from the Alexandria database"}, "values": {"magnetic_order": "antiferromagnetic", "kind_of_order_is_decided_in_this_method": true, "net_moment_μB_per_formula_unit": 0.0, "site_moments_μB": {"Mn": [4.22, -4.22], "O2": [0.04, -0.04]}, "list_of_orders": [{"order": "the ground state's order (spins opposed in all of the Mn–Mn pairs at 3.02 Å and none at 5.24 Å)", "energy_meV_per_magnetic_atom": -26}, {"order": "spins opposed in all of the Mn–Mn pairs at 3.02 Å and half at 5.24 Å", "energy_meV_per_magnetic_atom": -25}, {"order": "spins opposed in all of the Mn–Mn pairs at 3.02 Å and all at 5.24 Å", "energy_meV_per_magnetic_atom": -23}, {"order": "spins opposed in half of the Mn–Mn pairs at 3.02 Å and half at 5.24 Å", "energy_meV_per_magnetic_atom": -14.4}, {"order": "parallel spins", "energy_meV_per_magnetic_atom": 0}]}, "ground_state": {"method": "r²SCAN+U", "program": "dft", "energy_above_hull_meV_per_atom": 21}, "notes_on_the_results": {"notes": ["By their coarse meshes of k-points, the list's energies can be several meV off.", "Spins are opposed in all of the Mn–Mn pairs at 3.01 Å. The spins form alternating (001) layers, 3.0 Å apart.", "This is the lowest state found from seven collinear starts. The list's distances and energies, per Mn, are from rougher runs with fewer k-points, on the structure relaxed from parallel spins. With the two compared states relaxed and with the full k-points, this state lies 27 meV per Mn below parallel spins. The list leaves out further states, from −2.6 up."]}}